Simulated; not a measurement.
{"formula": "ZnNb6Te8", "space_group": "P-3", "property": "plasma frequency and Fermi velocity", "method": {"name": "r²SCAN", "program": "The DFT code and BoltzTraP2 26.3.1", "known_error": "In our tests on 28 metals, its plasma frequencies missed the measured ones by 13% in the median and were mostly too high, most of all in the magnets Fe and FeSn, at 1.7 and 2.6 times the measured."}, "notes": ["BoltzTraP2 interpolated the bands from 271 irreducible k-points. The sums over the Fermi surface are at 300 K, without spin–orbit coupling. The plasma frequency is Drude's, unscreened. All electrons are taken to have one mean free path λ, which isn't calculated. Correlations that make electrons heavier are left out."], "values": {"plasma_frequency_eV": 1.72, "rms_fermi_velocity_1e5_m_per_s": 2.46, "resistivity_times_mean_free_path_1e-16_ohm_m2": 45.0, "lowest_plasma_frequency_eV": 0.85, "highest_plasma_frequency_eV": 2.73, "resistivity_times_mean_free_path_along_best_axis_1e-16_ohm_m2": 18.1, "resistivity_times_mean_free_path_along_worst_axis_1e-16_ohm_m2": 177}, "structure": {"cell": {"a": 10.77, "c": 3.659}, "sites": [["Zn", "1a", 0, 0, 0], ["Nb", "6g", 0.1012, 0.4883, 0.25], ["Te", "2d", "1/3", "2/3", 0.7502], ["Te", "6g", 0.0639, 0.7278, 0.2499]], "relaxed_in": "r²SCAN", "starting_structure": "a calculated one from the Alexandria database"}, "ground_state": {"method": "r²SCAN", "program": "dft", "energy_above_hull_meV_per_atom": 81, "magnetic_order": "none"}, "notes_on_the_results": {"notes": ["The plasma frequency is 0.85 eV in the ab plane and 2.73 along c, with a root mean square of 1.72. On their own k-mesh, these sums have 0.46 states per eV and atom at the Fermi level.", "The resistivity times λ is 177 × 10⁻¹⁶ Ω m² in the ab plane and 18.1 along c, with a harmonic mean of 45.0."]}, "run_times": {"this_property": ["r²SCAN single point with band energies, 5 runs (15 atoms, 144 k-points): from 18 s (bands at 50 k-points) to 1.9 min (bands at 320 k-points) on 16 vCPUs, summing to 3.8 min.", "BoltzTraP2, band interpolation and Boltzmann transport, 3 runs (15 atoms, 6 bands): from 3 s (50 irreducible k-points) to 4 s (271 irreducible k-points) on 4 vCPUs (AMD EPYC), summing to 10 s.", "Together these used 61 vCPU-minutes."]}}